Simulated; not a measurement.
{"formula": "TaCrB2", "space_group": "Amm2", "property": "orbital make-up of the electronic states", "method": {"name": "r²SCAN, with Löwdin's projections of the states", "program": "our DFT code", "known_error": "In our tests on 61 crystals, our DFT code and VASP agreed within 0.05 eV on a centre and 1 point on a share nine times in ten, but another choice of orbitals often changes a share by 10 to 60% of itself, and typically moves a centre by 0.1 eV, or by 0.3 for an early metal's d and 0.7 for a metal's p."}, "notes": ["Our DFT code projects the states on free atoms' orbitals, made orthogonal by Löwdin's method, and our own script averages over energy, so counts and shares are approximate.", "A shell's centre is the mean energy of the middle 80% of its filled states, over all its element's atoms, and its marks are the means around their 10% and 90% points. Its count includes its share of the bonds, so a formally empty shell has one too.", "Energies are from the Fermi level, and states are counted down to −17 eV. A shell may have gaps between its marks, so its centre is a mean and needn't be a level. Weight in a distant band can pull a mark far out, and the centre too.", "Densities of states are of both spins, and are converged to about 5%, except beside narrow peaks and in dips. Those at the Fermi level are averaged over about 0.1 eV, so beside a steep edge they take in its tail.", "The rest of the states lies in shells that aren't named, such as most elements' outer s, or in no orbital, as between the atoms. Most metals' empty p shells aren't projected on, so their neighbours' counts and shares take in part of that weight.", "These states are calculated without spin–orbit coupling, which would split Ta 5d.", "The remaining notes are on the crystal's structure and ground state.", "r²SCAN puts the magnetic metals Cr, Fe and Co too low in energy beside many of their compounds, so one that has been made can seem unstable, most of all where that element is among its competing phases."], "structure": {"cell": {"a": 3.032, "b": 3.131, "c": 8.274}, "sites": [["Ta", "2a", 0, 0, 0], ["Cr", "2b", 0.5, 0, 0.2919], ["B", "2a", 0, 0, 0.7138], ["B", "2b", 0.5, 0, 0.5957]], "relaxed_in": "r²SCAN", "starting_structure": "a calculated one from the Alexandria database"}, "values": {"filled_shells": {"Ta 5d": {"electrons_per_atom": 3.9, "centre_eV": -3.91, "lower_mark_eV": -8.3, "upper_mark_eV": -1.2}, "Cr 3d": {"electrons_per_atom": 5.1, "centre_eV": -2.64, "lower_mark_eV": -5.9, "upper_mark_eV": -0.6}, "B 2p": {"electrons_per_atom": 2.5, "centre_eV": -5.2, "lower_mark_eV": -9.5, "upper_mark_eV": -2.7}}, "states_at_the_fermi_level_per_eV_per_atom": 0.52, "mean_states_per_eV_per_atom_in_ranges_from_the_fermi_level": {"−1.5 to 0 eV": 0.3, "−0.3 to 0 eV": 0.44, "0 to 0.3 eV": 0.51, "0 to 1.5 eV": 0.69}, "shares_at_the_fermi_level_percent": {"Cr 3d": 62, "Ta 5d": 25, "B 2p": 10, "the rest": 2}, "states_at_the_fermi_level_per_eV_per_atom_of_its_element": {"Ta 5d": 0.52, "Cr 3d": 1.3, "B 2p": 0.11}}, "ground_state": {"method": "r²SCAN", "program": "our DFT code", "energy_above_hull_meV_per_atom": 80, "magnetic_order": "none"}, "notes_on_the_results": {"notes": ["Within 1.5 eV of the Fermi level the density of states, per eV and atom and averaged over about 0.1 eV, is highest (0.91) at +0.75 eV. It stays above half of that from −0.13 to +1.48 eV. Within 1.5 eV of the Fermi level it is lowest (0.19) at −0.90 eV."]}, "run_times": {"this_property": ["Our DFT code, r²SCAN single point with density of states (4 atoms, 12×12×12 k-mesh, 22×22×22 k-mesh for the density of states): 10 s on 16 vCPUs (AMD EPYC)."]}}